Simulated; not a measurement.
{"formula": "TbIr2Si2", "space_group": "I4/mmm", "property": "surface energy and work function", "of": {"face": "(0 0 1)", "terminations": ["Tb, with Si at 1.22 Å beneath it as cut", "Si, with 2 Ir at 1.27 Å beneath it as cut"]}, "method": {"name": "r²SCAN on a slab", "program": "our DFT code", "known_error": "In our r²SCAN tests, work functions were 0.2 eV too low on average and up to 0.7 (37 faces of 16 crystals), and five elements' mean surface energies within 21% of measurement; compounds' are untested."}, "notes": ["The surface stress is rough: in our test on one face of a metal, it went from 0.8 to 1.9 N/m with the mesh and the thickness.", "The cut breaks 24.2 Tb–Ir (3.21 Å), 24.2 Tb–Si (3.12 Å) and 6.1 Si–Si (2.43 Å) bonds per nm², for the two new faces together.", "The slab's two sides differ, so its energy and stress are their means, and any pair of numbers is in the order of the terminations.", "The slab is bare and stoichiometric. A learned potential (PET-OMat) chose its cut and starting positions, from which r²SCAN relaxed it, with its middle held. A reconstruction may have been missed, and no other thickness was tried.", "The values leave out spin–orbit coupling.", "The remaining notes are on the crystal's structure and ground state.", "Tb is calculated as trivalent, with its 4f electrons held in the core, so their moment and levels are left out. Its PAW file is pslibrary's, regenerated with an added f projector that was set by agreement with VASP.", "The ground state's values with spin–orbit coupling are our DFT code's without it, plus the changes that VASP finds in r²SCAN, since our DFT code can't add it with our PAW files that hold 4f electrons in the core."], "caution": "The crystal's structure or ground state is in some doubt; see the notes after the results.", "structure": {"cell": {"a": 4.063, "c": 9.941}, "sites": [["Tb", "2a", 0, 0, 0], ["Ir", "4d", 0, 0.5, 0.25], ["Si", "4e", 0, 0, 0.3777]], "relaxed_in": "r²SCAN", "starting_structure": "a measured one from the Crystallography Open Database", "slab": {"atoms": 15, "thickness_A": 14.9, "surface_cell": {"a": 4.06, "b": 4.06, "gamma": 90.0}}}, "values": {"mean_surface_energy_J_per_m2": 1.7, "work_function_eV": [2.73, 4.68], "mean_tensile_surface_stress_averaged_over_directions_N_per_m": 0.3, "outer_atoms_move_out_from_slab_middle_A": [{"Tb": -0.27}, {"Si": -0.13}]}, "ground_state": {"method": "r²SCAN", "program": "our DFT code", "energy_above_hull_meV_per_atom": 0, "magnetic_order_without_4f_moments": "none"}, "notes_on_the_results": {"notes": ["Another cut of this face gives 1.74 J/m².", "The remaining notes are on the crystal's structure and ground state.", "Learned potentials relaxed some other structures of this formula and put them higher, and DFT didn't calculate them, so one may still be lower."]}, "run_times": {"this_property": ["The learned potential PET-OMat, first guess at the structure, which DFT may not use (5 atoms): 9 s on 4 vCPUs (Intel Xeon).", "The learned potential PET-OMat, screening and relaxations of candidate slabs, 3 runs (at most 112 atoms): from 28 s (1 face) to 2.1 min (13 faces) on 16 vCPUs (AMD EPYC), summing to 3.5 min.", "Our DFT code, r²SCAN relaxation in a fixed cell, 5 runs (cell with vacuum): from 12 s (15 atoms, 81 k-points, 5 steps) to 73 s (40 atoms, 35 k-points, 5 steps) on 16 vCPUs (AMD EPYC), summing to 3.4 min.", "Our DFT code, r²SCAN single point, 4 runs: from 11 s (5 atoms, 14×14×14 k-mesh) to 46 s (5 atoms, 2,548 k-points) on 4 vCPUs (AMD EPYC), summing to 2.1 min.", "Our DFT code, r²SCAN single point, 6 runs: from 18 s (10 atoms, 1,372 k-points) to 78 s (40 atoms, 70 k-points, cell with vacuum) on 16 vCPUs (AMD EPYC), summing to 4.3 min.", "Together these used 3.1 vCPU-hours.", "These runs were for 5 cuts of its faces together."]}}